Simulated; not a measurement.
{"formula": "Cs2Pd3(P2O7)2", "space_group": "Cmc2_1", "property": "relaxed structure and formation energy", "method": {"name": "r²SCAN", "program": "dft", "known_error": "On oxides and halides in our tests, it missed measured formation enthalpies by 0.07 eV per atom and volumes by 1% on average. Its competing phases and elements may have used any of our builds. Put on one zero, their energies agreed within 0.13 meV per atom in nine of ten, but about one magnetic run in fifty ended in another state."}, "notes": ["The hull is built from a list of measured and predicted phases of these elements, in the same method. Most of those were relaxed by a learned potential and then loosely by DFT, which in a few left the potential's cell as it was.", "In our tests the cohesive energies of 22 transition metals missed by 0.4 eV per atom on average, and a compound carries its elements' errors in proportion.", "A label such as Cs1 counts that element's sites, in the structure's order.", "The formation energy is relative to bcc Cs, fcc Pd (ferromagnetic in r²SCAN, unlike the real metal; the moments lower that metal by about 10 meV per Pd atom), black P (measured enthalpies usually start from red P or else from white P, which lies higher) and O₂ molecules.", "Our list of phases has no other structure of this formula, so none was compared.", "In our tests on compounds of Rh, Ir, Pd, Pt or Au with oxygen or a halogen, the gap in r²SCAN was typically 30 to 50% narrower than HSE06's, which may itself be too wide."], "values": {"formation_energy_eV_per_atom": -1.935, "energy_above_hull_meV_per_atom": 0, "cohesive_energy_eV_per_atom": 4.85, "band_gap_eV": 1.93, "gap_is_direct": false, "least_direct_gap_eV": 1.94, "density_g_per_cm3": 3.94, "volume_Å3_per_atom": 17.11, "magnetic_order": "none", "dimensions_of_bonding": 3, "is_polar": true, "nearest_neighbours_Å": {"P–O": 1.51, "Pd–O": 2.01, "Cs–O": 3.13}, "neighbours": {"Cs1": "12 O (10 at 3.17 to 3.40 and 2 at 3.87 Å) and 1 Pd at 3.75 Å [1 more O at 4.18 Å]", "Cs2": "10 O at 3.13 to 3.73 Å [2 more O at 4.02 Å]", "Pd1, Pd2 and Pd3": "4 O at 2.01 to 2.03 Å [PdO₄ square, angles 82 to 99°]", "P1 and P2": "4 O at 1.51 to 1.62 Å", "O1 and O2": "2 P at 1.62 Å (123 to 124° apart) and 1 Cs at 3.13 to 3.15 Å", "O3 and O4": "1 P at 1.51 to 1.52 Å, 1 Pd at 2.01 Å (P–O–Pd 125 to 127°) and 2 Cs at 3.31 to 3.73 Å", "O5 and O6": "1 P at 1.53 Å, 1 Pd at 2.02 Å (P–O–Pd 115 to 118°) and 1 Cs at 3.17 to 3.40 Å", "O7": "1 P at 1.53 Å, 1 Pd at 2.02 Å (P–O–Pd 127°) and 2 Cs at 3.28 and 3.32 Å", "O8": "1 P at 1.52 Å, 1 Pd at 2.03 Å (P–O–Pd 126°) and 2 Cs at 3.30 and 3.87 Å"}, "shortest_distances_of_other_pairs_Å": {"Pd–Pd": 3.78, "Cs–P": 3.88}, "lowest_mixture_of_other_formulas": [{"formula": "Pd2P2O7", "space_group": "C2/c", "share_of_atoms": 0.478, "formation_energy_eV_per_atom": -1.638, "structure_is_from": "the Materials Project"}, {"formula": "CsPO3", "space_group": "P2_1/c", "share_of_atoms": 0.435, "formation_energy_eV_per_atom": -2.452, "structure_is_from": "the Materials Project"}, {"formula": "PdO", "space_group": "P4_2/mmc", "share_of_atoms": 0.087, "formation_energy_eV_per_atom": -0.586, "structure_is_from": "the Materials Project"}], "energy_above_that_mixture_meV_per_atom": -34}, "measured": ["Measured at 298 K: a = 7.606 Å, b = 14.282 Å and c = 14.184 Å (Lii et al., Inorganic Chemistry, 2004; COD 4310866). The relaxed volume is 2.2% larger. In the measured cell, the relaxed fractional coordinates put every atom within 0.17 Å of its measured place.", "Measured: volume 16.75 Å³/atom (298 K, diffraction)."], "structure": {"cell": {"a": 7.63, "b": 14.351, "c": 14.378}, "sites": [["Cs", "4a", 0, 0.0726, 0], ["Cs", "4a", 0, 0.2183, 0.2662], ["Pd", "4a", 0, 0.1062, 0.6903], ["Pd", "4a", 0, 0.3681, 0.6616], ["Pd", "4a", 0, 0.3792, 0.9275], ["P", "8b", 0.1864, 0.2119, 0.5389], ["P", "8b", 0.1866, 0.4877, 0.2958], ["O", "4a", 0, 0.218, 0.4854], ["O", "4a", 0, 0.4359, 0.2843], ["O", "8b", 0.1799, 0.0904, 0.7911], ["O", "8b", 0.1795, 0.2827, 0.9616], ["O", "8b", 0.1893, 0.1204, 0.5928], ["O", "8b", 0.1911, 0.4699, 0.8934], ["O", "8b", 0.1995, 0.2987, 0.6002], ["O", "8b", 0.2019, 0.4411, 0.7176]], "relaxed_in": "r²SCAN", "before_relaxation": {"source": "a measured one from the Crystallography Open Database", "space_group": "Cmc2_1", "cell": {"a": 7.606, "b": 14.282, "c": 14.184}, "sites": [["Cs", "4a", 0, 0.0666, 0], ["Cs", "4a", 0, 0.2164, 0.2613], ["Pd", "4a", 0, 0.1132, 0.6917], ["Pd", "4a", 0, 0.3767, 0.6543], ["Pd", "4a", 0, 0.3777, 0.9246], ["P", "8b", 0.1861, 0.2178, 0.5344], ["P", "8b", 0.1865, 0.484, 0.2951], ["O", "4a", 0, 0.2191, 0.48], ["O", "4a", 0, 0.4315, 0.2859], ["O", "8b", 0.18, 0.0937, 0.7924], ["O", "8b", 0.1795, 0.2809, 0.9567], ["O", "8b", 0.1886, 0.1296, 0.594], ["O", "8b", 0.1903, 0.4688, 0.8914], ["O", "8b", 0.1969, 0.3079, 0.5909], ["O", "8b", 0.2004, 0.4478, 0.7128]]}}, "notes_on_the_results": {"notes": ["DFT reaches this structure both by itself and after a learned potential has taken the relaxation's first steps. No distortion of lower symmetry was looked for, except any that an order of spins or orbitals brings, so the crystal may be unstable against one.", "Through its 4 O, each Pd shares corners with 4 P. Through its 4 O, each P shares corners with 3 Pd and 1 P (P–O–P 123 to 124°). That count leaves out Cs.", "The relaxed crystal is itself among the listed phases, one from the Materials Project, and the Materials Project or the COD lists a sample in its space group.", "No moments survive from a start with parallel spins.", "The band gap is indirect, from the zone-boundary point k = (0, 1, 0) to a point near k = (0.04, 0.38, 0). At their nearest, the two edges' k-points lie 0.27 Å⁻¹ apart. The least direct gap lies at a point near k = (0, 0.67, 0). Here k is in the reciprocal axes of the conventional cell."]}, "run_times": {"relaxation_and_ground_state": ["The learned potential PET-MAD, first guess at the structure, which DFT may not use (46 atoms): 16 s on 4 vCPUs (AMD EPYC).", "r²SCAN single point, 3 runs (46 atoms): from 29 s (48 k-points) to 33 s (18 k-points, spin-polarised) on 16 vCPUs (AMD EPYC), summing to 92 s.", "r²SCAN relaxation, 2 runs (46 atoms): 24 s (12 k-points, 6 steps) and 40 s (18 k-points, 7 steps) on 16 vCPUs (AMD EPYC).", "r²SCAN single point with band energies, 3 runs (46 atoms, 18 k-points): from 24 s (bands at 8 k-points) to 75 s (bands at 55 k-points) on 16 vCPUs (AMD EPYC), summing to 2.5 min.", "Together these used 82 vCPU-minutes."]}}